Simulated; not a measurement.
{"formula": "NaSnClF2", "space_group": "P2_1/m", "property": "relaxed structure and formation energy", "method": {"name": "r²SCAN", "program": "dft", "known_error": "On oxides and halides in our tests, it missed measured formation enthalpies by 0.07 eV per atom and volumes by 1% on average. Its competing phases and elements may have used any of our builds. Put on one zero, their energies agreed within 0.13 meV per atom in nine of ten, but about one magnetic run in fifty ended in another state."}, "notes": ["A learned potential took the relaxation's first steps, and DFT finished it. No distortion of lower symmetry was looked for, except any that an order of spins or orbitals brings, so the crystal may be unstable against one.", "The values with spin–orbit coupling rest on a further run, with no atom moved. All the others leave it out.", "The hull is built from a list of measured and predicted phases of these elements, in the same method. Most of those were relaxed by a learned potential and then loosely by DFT, which in a few left the potential's cell as it was.", "A label such as F1 counts that element's sites, in the structure's order.", "The formation energy is relative to bcc Na, grey Sn, Cl₂ molecules and F₂ molecules.", "Our list of phases has no other structure of this formula, so none was compared.", "The gap of a halide in r²SCAN is typically 25 to 35% too narrow, by our tests."], "structure": {"cell": {"a": 6.234, "b": 3.935, "c": 7.948, "beta": 100.9}, "sites": [["Na", "2e", 0.1871, 0.25, 0.4204], ["Sn", "2e", 0.2189, 0.25, 0.8853], ["Cl", "2e", 0.5911, 0.25, 0.3254], ["F", "2e", 0.974, 0.25, 0.1065], ["F", "2e", 0.9965, 0.25, 0.6559]], "relaxed_in": "r²SCAN", "before_relaxation": {"source": "a calculated one from the Alexandria database", "space_group": "P2_1/m", "cell": {"a": 6.348, "b": 4.03, "c": 8.051, "beta": 100.99}, "sites": [["Na", "2e", 0.1885, 0.25, 0.4204], ["Sn", "2e", 0.2142, 0.25, 0.8837], ["Cl", "2e", 0.5805, 0.25, 0.3127], ["F", "2e", 0.9771, 0.25, 0.1076], ["F", "2e", 0.9941, 0.25, 0.6499]]}}, "values": {"formation_energy_eV_per_atom": -2.285, "energy_above_hull_meV_per_atom": 14, "cohesive_energy_eV_per_atom": 3.76, "band_gap_eV": 3.9, "gap_is_direct": false, "least_direct_gap_eV": 4.11, "density_g_per_cm3": 3.73, "volume_Å3_per_atom": 19.14, "magnetic_order": "none", "formation_energy_with_spin_orbit_eV_per_atom": -2.278, "band_gap_with_spin_orbit_eV": 3.87, "least_direct_gap_with_spin_orbit_eV": 4.08, "dimensions_of_bonding": 3, "is_polar": false, "nearest_neighbours_Å": {"Sn–F": 2.07, "Na–F": 2.3, "Na–Cl": 2.76}, "neighbours": {"Na": "4 F (2 at 2.30, 1 at 2.40 and 1 at 2.60 Å) and 3 Cl (1 at 2.76 and 2 at 2.97 Å)", "Sn": "4 F (1 at 2.07, 2 at 2.31 and 1 at 2.54 Å) and 2 Cl at 2.97 Å", "Cl": "3 Na (1 at 2.76 and 2 at 2.97 Å) and 2 Sn at 2.97 Å", "F1": "3 Sn (2 at 2.31 and 1 at 2.54 Å) and 1 Na at 2.60 Å", "F2": "1 Sn at 2.07 Å and 3 Na (2 at 2.30 and 1 at 2.40 Å)"}, "shortest_distances_of_other_pairs_Å": {"Na–Na": 3.47, "Na–Sn": 3.66, "Sn–Sn": 3.93}, "lowest_mixture_of_other_formulas": [{"formula": "NaSn2F5", "space_group": "P4_2/nbc", "share_of_atoms": 0.4, "formation_energy_eV_per_atom": -2.584, "structure_is_from": "the Materials Project"}, {"formula": "NaCl", "space_group": "Fm-3m", "share_of_atoms": 0.3, "formation_energy_eV_per_atom": -2.098, "structure_is_from": "the Materials Project"}, {"formula": "Sn2ClF3", "space_group": "P2_13", "share_of_atoms": 0.3, "formation_energy_eV_per_atom": -2.118, "structure_is_from": "the Materials Project"}], "energy_above_that_mixture_meV_per_atom": 14}, "notes_on_the_results": {"notes": ["Through its 3 Cl and 4 F, Na shares a face with 1 Sn, edges with 6 Na and 2 Sn, and corners with 5 Sn. Through its 2 Cl and 4 F, Sn shares a face with 1 Na, edges with 2 Na and 4 Sn, and corners with 5 Na.", "No moments survive from a start with parallel spins.", "The band gap is indirect, from Γ to a point near k = (0.49, 0.38, −0.51). The least direct gap lies at a point near k = (0.13, 0, 0.25). Here k is in the reciprocal axes of the conventional cell."]}, "run_times": {"relaxation_and_ground_state": ["The learned potential PET-MAD, first guess at the structure, which DFT may not use (10 atoms): 16 s on 4 vCPUs (AMD EPYC).", "r²SCAN single point, 2 runs (10 atoms): 9 s (36 k-points) and 15 s (48 k-points, spin-polarised) on 4 vCPUs (Intel Xeon).", "r²SCAN relaxation (10 atoms, 48 k-points, 8 steps): 23 s on 4 vCPUs (Intel Xeon).", "r²SCAN relaxation (10 atoms, 200 k-points, 2 steps): 6 s on 16 vCPUs (Intel Xeon).", "r²SCAN single point with band energies (10 atoms, 48 k-points, bands at 118 k-points): 8 s on 16 vCPUs (Intel Xeon).", "r²SCAN single point with band energies, 2 runs (10 atoms, 48 k-points): 10 s (bands at 15 k-points) and 15 s (bands at 38 k-points) on 4 vCPUs (Intel Xeon).", "r²SCAN+SOC single point with band energies (10 atoms, 36 k-points, bands at 15 k-points): 5 s on 16 vCPUs (AMD EPYC).", "Together these used 11 vCPU-minutes."]}}